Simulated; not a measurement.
{"formula": "Sm2TiO5", "space_group": "Pnma", "property": "electric field gradients and quadrupole couplings", "method": {"name": "r²SCAN", "program": "our DFT code", "known_error": "In our tests on 74 crystals, 83 quadrupole couplings of various elements lay typically 10% from the measured ones, and within 25% four times in five, though small ones can be far off."}, "notes": ["The gradients are for atoms at rest. Vzz is the tensor's principal value of largest size. A coupling is the size of eQVzz/h, for the isotope's tabulated quadrupole moment Q (Stone, IAEA, INDC(NDS)-0833, 2021). A site's number counts its element's sites in the structure's order.", "Any hyperfine field from the 4f moments of Sm is left out.", "The remaining notes are on the crystal's structure and ground state.", "Sm is calculated as trivalent, with its 4f electrons held in the core, so their moment and levels are left out. Its PAW file is pslibrary's, regenerated with an added f projector that was set by agreement with VASP.", "Sm's empty 4f level may really lie below the conduction band, and narrow the gap.", "The gap in r²SCAN is usually too narrow, unless a real 4f level lies inside it."], "caution": "Some of these results are doubtful; see the notes after them.", "values": {"sites": {"Sm1": {"Vzz_1e21_V_per_m2": null}, "Sm2": {"Vzz_1e21_V_per_m2": null}, "Ti": {"Vzz_1e21_V_per_m2": -4.93, "asymmetry": 0.13, "Vzz_axis": "towards a neighbouring O", "isotope": "49Ti", "quadrupole_coupling_size_MHz": 29.4, "highest_NQR_line_MHz": 6.29}, "O1": {"Vzz_1e21_V_per_m2": -0.87, "asymmetry": 0.79, "isotope": "17O", "quadrupole_coupling_size_MHz": 0.538, "highest_NQR_line_MHz": 0.147}, "O2": {"Vzz_1e21_V_per_m2": -1.96, "asymmetry": 0.79, "isotope": "17O", "quadrupole_coupling_size_MHz": 1.22, "highest_NQR_line_MHz": 0.333}, "O3": {"Vzz_1e21_V_per_m2": -2.12, "asymmetry": 0.8, "isotope": "17O", "quadrupole_coupling_size_MHz": 1.31, "highest_NQR_line_MHz": 0.358}, "O4": {"Vzz_1e21_V_per_m2": -3.72, "asymmetry": 0.72, "isotope": "17O", "quadrupole_coupling_size_MHz": 2.31, "highest_NQR_line_MHz": 0.638}, "O5": {"Vzz_1e21_V_per_m2": 1.37, "asymmetry": 0.58, "isotope": "17O", "quadrupole_coupling_size_MHz": 0.847, "highest_NQR_line_MHz": 0.24}}}, "structure": {"cell": {"a": 10.581, "b": 3.78, "c": 11.397}, "sites": [["Sm", "4c", 0.1096, 0.25, 0.2215], ["Sm", "4c", 0.1375, 0.25, 0.5557], ["Ti", "4c", 0.1789, 0.25, 0.8778], ["O", "4c", 0.0156, 0.25, 0.8434], ["O", "4c", 0.2232, 0.25, 0.0384], ["O", "4c", 0.2621, 0.25, 0.7298], ["O", "4c", 0.2646, 0.25, 0.3805], ["O", "4c", 0.4921, 0.25, 0.1044]], "relaxed_in": "r²SCAN", "starting_structure": "a calculated one from the Materials Project"}, "ground_state": {"method": "r²SCAN", "program": "our DFT code", "energy_above_hull_meV_per_atom": 0, "magnetic_order_without_4f_moments": "none"}, "notes_on_the_results": {"notes": ["In 10²¹ V/m², Vzz comes out as +10.5 (asymmetry 0.16) at Sm1 and +11.2 (asymmetry 0.09) at Sm2. That isn't given as a value, since the 4f electrons are frozen as a round shell, which leaves out their own gradient.", "Among the atoms of Ti, Vzz lies along 2 different directions.", "Where the asymmetry is near 1, Vzz's sign and axis say little.", "The remaining notes are on the crystal's structure and ground state.", "Learned potentials relaxed some other structures of this formula and put them higher, and DFT didn't calculate them, so one may still be lower."]}, "run_times": {"this_property": ["Our DFT code, r²SCAN single point with electric field gradients (32 atoms, 90 k-points): 14 s on 16 vCPUs (AMD EPYC)."]}}